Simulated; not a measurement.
{"material": "TiC on Ga₂AsSb(001)", "family": "semiconductors under one contact", "design": {"semiconductor": "Ga2AsSb", "face": "(001)", "contact": "TiC"}, "name": "TiC on Ga₂AsSb(001)", "semiconductor": "Ga2AsSb", "semiconductor_face": "(001)", "contact": "TiC", "contact_structure": "rock salt", "contact_space_group": "Fm-3m", "spin": "none, so any magnetic order is left out", "terminating_element": null, "segregated_element": null, "method": "Periodic cells of alternating semiconductor and contact, each with two interfaces and its own orientation of the contact, which takes the strain. The learned potential PET-MAD chose each cell's endings and arrangement. Our DFT code then relaxed all but the semiconductor's middle in r²SCAN (PAW, 480 eV). A barrier joins r²SCAN's Fermi level to the bulk's HSE06 band edges through the electrostatic potential in that middle, with spin–orbit coupling in the valence edge. It and the interface energy are means of the cell's two interfaces. The interface energy is against the bulk semiconductor and the strained contact, whose strain energy is the learned potential's, at the chemical potentials given, which are in the middle of any range that is left free, and against the pure element for any added atoms. That with no reservoir has each cell at the potentials that favour it least, of those that the two crystals allow with the difference between the two mixed elements held as given. A relaxation has settled once its forces are under 0.12 eV/Å and the next step promises under 0.03 eV, or once they are under 0.35 eV/Å and two steps have gained under 0.03 eV.", "check_against_measurements": {"summary": "The calculated electron barriers were compared with 84 published values, for cleanly laid metals and a few silicides on 16 semiconductors, and their difference between two semiconductors under one contact was 0.42 eV off (root mean square), or 0.38 eV without two partly finished cases. Diamond, SiC, GaN and ZnO were then set aside, as their barriers had been 0.6 to 1.2 eV off in separate checks of changing the contact, and on the other eleven it was 0.30 eV off, against 0.58 eV for predicting none, with barriers that were 0.16 eV too low on average, and nearly 0.4 eV on ZnS, ZnTe and CdTe. The difference between two contacts on one III–V crystal was worse than predicting none, and so was that between two nitrides or other such compounds on Si or Ge. On Ge, counting a later comparison, six of the seven contacts that were calculated under 0.35 eV measure 0.49 to 0.60. The ordered alloys, InAs, GaSb, AlSb, AlP, BP, BAs, BeTe, CdSe, the polar faces of CdS, compound contacts on any of these but Si and Ge, hole barriers, interface energies and the effect of changing the face are unchecked.", "properties": {"electron barrier": {"bar": "missed, with an error in a change of 0.42 eV, against a bar of 0.40 and 1.50 for predicting no change, once two partly finished cases are counted", "least_change_taken_as_resolved": "0.45 eV"}}, "failed": {"a barrier's change between two contacts on one III–V crystal": "an error in a change of 0.22 eV, against a bar of 0.40 and 0.17 for predicting no change", "a barrier's change between two nitrides or other such compounds on Si or Ge": "an error in a change of 0.36 eV, against a bar of 0.40 and 0.26 for predicting no change"}}, "notes": ["arsenic's chemical potential is against its layers as r²SCAN relaxed them, which lie much further apart than in grey arsenic", "every interface is clean and at 0 K; the search lets the outer 3 to 4 Å of each crystal mix, which for a reactive metal can take up most or all of the contact, as that may be only 11 Å thick", "the search is short and can miss the lowest arrangement, and the barriers have no image lowering or band bending", "the k-mesh is shifted to leave out the zone's centre, so states at a band's very edge aren't sampled; a negative barrier means that the Fermi level lies in the band, and its size is rough", "VASP supplied the band edges' small steps from the k-mesh to the true extrema, and the spin–orbit shift", "the two mixed elements' chemical potentials differ as the energies of formation of GaAs and GaSb do, or as nearly as the contact allows", "Ga₂AsSb is an ordered crystal, which stands for the alloy with equal parts", "a parent compound's calculated gap is 0.2 to 0.4 eV too narrow, so this crystal's is probably narrower than the real alloy's"], "caution": "Some of these results are doubtful; see the notes after them.", "electron_barrier_eV": 0.09, "hole_barrier_eV": 0.32, "hse06_band_gap_eV": 0.41, "interface_energy_J_per_m2": 1.05, "interface_energy_with_no_reservoir_J_per_m2": 2.03, "values_are": "means over the cells", "cells_without_a_result": 0, "barrier_standard_error_eV": 0.11, "barrier_standard_error_is": "from the difference between a cell's two interfaces", "chemical_potentials_against_the_elements_eV": {"Ga": -0.2, "As": -0.63, "Sb": -0.2, "Ti": -1.04, "C": -1.04}, "cells": [{"contact_face": "(110)", "contact_strains_percent": [2.4, -3.5], "area_angstrom2": 52.3, "formula": "C28As12Ga23Sb13Ti36", "electron_barrier_eV": 0.15, "hole_barrier_eV": 0.26, "interface_energy_J_per_m2": 0.77, "rough_electron_barriers_at_the_semiconductors_upper_and_lower_faces_from_the_field_in_its_middle_eV": [0.36, -0.06], "k_mesh": [6, 4, 1], "largest_force_eV_per_angstrom": 0.114, "relaxation_settled": true, "thickest_mixed_layer_angstrom": 0.0, "contact_atoms": 64, "contact_atoms_over_3.6_angstrom_from_the_semiconductors": 41, "structure_from_the_learned_potential": {"lattice_angstrom": [[4.176, 4.176, 0.0], [-8.351, 4.176, 0.0], [1.455, 1.697, 36.478]], "species": ["C", "C", "C", "C", "Ti", "Ti", "Ti", "Ti", "Ti", "Ti", "Ti", "Ti", "C", "C", "C", "C", "Ti", "Ti", "Ti", "Ti", "Ga", "Ga", "Sb", "Sb", "Sb", "Ga", "Ga", "Ga", "As", "As", "As", "Ga", "Ga", "Ga", "Sb", "Sb", "Sb", "Ga", "Ga", "Ga", "As", "As", "As", "Ga", "Ga", "Ga", "Sb", "Sb", "Sb", "Ga", "Ga", "Ga", "As", "As", "As", "Ga", "Ga", "Ga", "Sb", "Sb", "Sb", "Ga", "Ga", "Ga", "Sb", "As", "As", "As", "Ti", "Ti", "Ti", "Ti", "C", "C", "C", "C", "Ti", "Ti", "Ti", "Ti", "C", "C", "Ti", "Ti", "Ti", "Ti", "C", "C", "C", "C", "C", "C", "Ti", "Ti", "Ti", "Ti", "C", "C", "C", "C", "Ti", "Ti", "Ti", "Ti", "C", "C", "C", "C", "Ti", "Ti", "Ti", "Ti"], "cartesian_positions_angstrom": [[-4.685, 4.714, -15.244], [0.526, 3.655, -15.252], [-1.546, 1.58, -15.25], [-2.613, 6.789, -15.242], [-1.034, 5.23, -15.262], [-3.124, 3.141, -15.261], [-6.256, 6.275, -15.24], [-8.344, 4.188, -15.228], [-5.736, 3.656, -13.878], [1.574, 4.715, -13.883], [-3.658, 5.756, -13.833], [-0.502, 2.616, -13.839], [-4.167, 2.096, -13.675], [-2.078, 4.184, -13.66], [-5.203, 7.32, -13.623], [-7.306, 5.23, -13.623], [-3.096, 3.119, -12.253], [-1.063, 5.251, -12.255], [-6.253, 6.275, -12.223], [-8.34, 4.187, -12.064], [1.697, 4.683, -11.238], [-5.838, 3.698, -11.236], [-0.415, 2.649, -10.813], [-3.728, 5.736, -10.807], [-4.154, 2.093, -9.762], [4.173, 4.185, -9.198], [-0.046, 3.969, -8.447], [-4.134, 4.403, -8.452], [-6.366, 4.256, -7.39], [2.189, 4.102, -7.385], [-2.09, 4.181, -7.117], [-2.08, 6.376, -5.901], [-6.264, 6.266, -5.917], [-2.096, 1.985, -5.901], [-4.176, 2.088, -4.326], [-4.176, 6.264, -4.326], [0.0, 2.088, -4.326], [-4.176, 4.176, -2.748], [0.0, 0.0, -2.748], [0.0, 4.176, -2.748], [-6.264, 4.176, -1.374], [2.088, 4.176, -1.374], [-2.088, 4.176, -1.374], [-2.088, 6.264, 0.0], [-6.264, 6.264, 0.0], [-2.088, 2.088, 0.0], [-4.176, 2.088, 1.579], [-4.176, 6.264, 1.579], [0.0, 2.088, 1.579], [-4.176, 4.176, 3.158], [0.0, 0.0, 3.158], [0.0, 4.176, 3.158], [-6.264, 4.176, 4.531], [2.088, 4.176, 4.531], [-2.088, 4.176, 4.531], [-2.03, 6.305, 5.9], [-6.27, 6.256, 5.911], [-2.102, 2.047, 5.925], [-4.144, 6.354, 7.429], [-0.028, 2.039, 7.532], [-4.158, 2.1, 7.592], [-3.33, 4.302, 8.858], [-0.833, 4.13, 8.897], [3.94, 4.166, 9.251], [-6.315, 3.236, 10.603], [-4.314, 5.352, 10.988], [-2.215, 1.245, 11.219], [-0.009, 3.312, 11.195], [-4.711, 7.872, 11.979], [-1.796, 4.941, 12.029], [-6.753, 5.742, 12.042], [-3.873, 2.887, 12.071], [-0.659, 5.903, 13.423], [0.431, 0.643, 13.41], [2.515, 2.732, 13.427], [-2.722, 3.811, 13.452], [-1.147, 2.23, 13.515], [0.941, 4.325, 13.519], [-6.385, 3.272, 13.659], [-4.278, 5.359, 13.68], [-2.189, 1.187, 14.958], [-0.103, 3.274, 14.963], [3.54, 3.802, 15.029], [1.452, 1.713, 15.038], [-1.664, 4.834, 15.044], [-3.757, 2.747, 15.048], [-5.331, 4.311, 15.048], [-3.237, 6.408, 15.055], [2.501, 2.754, 16.567], [-0.622, 5.878, 16.572], [0.413, 0.665, 16.568], [-2.711, 3.789, 16.57], [-4.284, 5.364, 16.62], [0.943, 4.317, 16.571], [-6.372, 3.276, 16.62], [-1.145, 2.229, 16.571], [-2.189, 1.182, 18.11], [-5.325, 4.317, 18.136], [-0.102, 3.27, 18.11], [-3.238, 6.403, 18.135], [3.545, 3.8, 18.128], [-3.752, 2.747, 18.126], [1.457, 1.713, 18.13], [-1.665, 4.834, 18.126], [-2.711, 3.791, 19.678], [2.507, 2.75, 19.689], [-0.623, 5.879, 19.678], [0.416, 0.663, 19.69], [-1.143, 2.227, 19.634], [-4.284, 5.365, 19.648], [0.944, 4.314, 19.641], [-6.371, 3.277, 19.654]]}, "structure_relaxed_in_r2scan": {"lattice_angstrom": [[4.176, 4.176, 0.0], [-8.351, 4.176, 0.0], [1.45, 1.706, 36.468]], "species": ["C", "C", "C", "C", "Ti", "Ti", "Ti", "Ti", "Ti", "Ti", "Ti", "Ti", "C", "C", "C", "C", "Ti", "Ti", "Ti", "Ti", "Ga", "Ga", "Sb", "Sb", "Sb", "Ga", "Ga", "Ga", "As", "As", "As", "Ga", "Ga", "Ga", "Sb", "Sb", "Sb", "Ga", "Ga", "Ga", "As", "As", "As", "Ga", "Ga", "Ga", "Sb", "Sb", "Sb", "Ga", "Ga", "Ga", "As", "As", "As", "Ga", "Ga", "Ga", "Sb", "Sb", "Sb", "Ga", "Ga", "Ga", "Sb", "As", "As", "As", "Ti", "Ti", "Ti", "Ti", "C", "C", "C", "C", "Ti", "Ti", "Ti", "Ti", "C", "C", "Ti", "Ti", "Ti", "Ti", "C", "C", "C", "C", "C", "C", "Ti", "Ti", "Ti", "Ti", "C", "C", "C", "C", "Ti", "Ti", "Ti", "Ti", "C", "C", "C", "C", "Ti", "Ti", "Ti", "Ti"], "cartesian_positions_angstrom": [[-4.69, 4.718, -15.249], [0.532, 3.654, -15.258], [-1.544, 1.576, -15.25], [-2.613, 6.798, -15.244], [-1.028, 5.228, -15.285], [-3.128, 3.142, -15.285], [-6.257, 6.276, -15.272], [-8.344, 4.187, -15.255], [-5.732, 3.651, -13.874], [1.574, 4.722, -13.876], [-3.644, 5.743, -13.842], [-0.514, 2.63, -13.844], [-4.166, 2.097, -13.693], [-2.078, 4.186, -13.677], [-5.202, 7.318, -13.622], [-7.309, 5.234, -13.623], [-3.094, 3.098, -12.257], [-1.06, 5.269, -12.257], [-6.256, 6.275, -12.212], [-8.346, 4.188, -12.044], [1.679, 4.722, -11.215], [-5.84, 3.646, -11.217], [-0.422, 2.693, -10.829], [-3.732, 5.681, -10.83], [-4.166, 2.096, -9.715], [4.176, 4.184, -9.212], [-0.044, 3.939, -8.426], [-4.126, 4.432, -8.429], [-6.358, 4.26, -7.376], [2.186, 4.1, -7.373], [-2.087, 4.182, -7.096], [-2.072, 6.384, -5.894], [-6.263, 6.267, -5.909], [-2.104, 1.977, -5.894], [-4.176, 2.088, -4.326], [-4.176, 6.264, -4.326], [0.0, 2.088, -4.326], [-4.176, 4.176, -2.748], [0.0, 0.0, -2.748], [0.0, 4.176, -2.748], [-6.264, 4.176, -1.374], [2.088, 4.176, -1.374], [-2.088, 4.176, -1.374], [-2.088, 6.264, 0.0], [-6.264, 6.264, 0.0], [-2.088, 2.088, 0.0], [-4.176, 2.088, 1.579], [-4.176, 6.264, 1.579], [0.0, 2.088, 1.579], [-4.176, 4.176, 3.158], [0.0, 0.0, 3.158], [0.0, 4.176, 3.158], [-6.264, 4.176, 4.531], [2.088, 4.176, 4.531], [-2.088, 4.176, 4.531], [-2.021, 6.309, 5.903], [-6.294, 6.248, 5.907], [-2.101, 2.042, 5.925], [-4.156, 6.335, 7.387], [-0.028, 1.998, 7.537], [-4.156, 2.076, 7.601], [-3.315, 4.293, 8.811], [-0.826, 4.1, 8.918], [3.817, 4.089, 9.215], [-6.316, 3.259, 10.554], [-4.283, 5.335, 10.995], [-2.232, 1.267, 11.245], [-0.007, 3.345, 11.233], [-4.702, 7.884, 11.959], [-1.813, 4.969, 12.058], [-6.732, 5.736, 12.054], [-3.871, 2.898, 12.106], [-0.665, 5.924, 13.454], [0.432, 0.649, 13.419], [2.532, 2.733, 13.428], [-2.725, 3.83, 13.484], [-1.148, 2.239, 13.529], [0.95, 4.339, 13.534], [-6.382, 3.281, 13.679], [-4.282, 5.369, 13.699], [-2.189, 1.199, 14.989], [-0.102, 3.284, 14.991], [3.534, 3.817, 15.053], [1.444, 1.734, 15.06], [-1.652, 4.832, 15.076], [-3.753, 2.754, 15.087], [-5.334, 4.325, 15.072], [-3.239, 6.422, 15.07], [2.498, 2.766, 16.577], [-0.623, 5.888, 16.585], [0.409, 0.677, 16.573], [-2.712, 3.801, 16.584], [-4.285, 5.371, 16.629], [0.942, 4.324, 16.577], [-6.375, 3.285, 16.63], [-1.147, 2.237, 16.574], [-2.191, 1.194, 18.115], [-5.33, 4.33, 18.139], [-0.104, 3.28, 18.117], [-3.243, 6.415, 18.137], [3.541, 3.81, 18.121], [-3.755, 2.754, 18.125], [1.453, 1.723, 18.122], [-1.665, 4.842, 18.124], [-2.715, 3.802, 19.665], [2.5, 2.762, 19.676], [-0.627, 5.89, 19.664], [0.413, 0.675, 19.676], [-1.145, 2.234, 19.621], [-4.289, 5.375, 19.632], [0.938, 4.328, 19.626], [-6.371, 3.28, 19.637]]}}, {"contact_face": "(100)", "contact_strains_percent": [1.7, 1.7], "area_angstrom2": 87.2, "formula": "C57As24Ga46Sb20Ti63", "electron_barrier_eV": 0.03, "hole_barrier_eV": 0.38, "interface_energy_J_per_m2": 1.33, "rough_electron_barriers_at_the_semiconductors_upper_and_lower_faces_from_the_field_in_its_middle_eV": [0.11, -0.04], "k_mesh": [4, 4, 1], "largest_force_eV_per_angstrom": 0.079, "relaxation_settled": true, "thickest_mixed_layer_angstrom": 0.0, "contact_atoms": 120, "contact_atoms_over_3.6_angstrom_from_the_semiconductors": 87, "structure_from_the_learned_potential": {"lattice_angstrom": [[4.176, 8.351, 0.0], [-8.351, 4.176, 0.0], [1.996, -1.915, 41.045]], "species": ["Ti", "Ti", "Ti", "Ti", "Ti", "Ti", "Ti", "Ti", "C", "Ti", "C", "C", "C", "C", "C", "C", "C", "C", "Ti", "Ti", "Ti", "Ti", "Ti", "Ti", "Ti", "Ti", "C", "Ti", "C", "C", "C", "As", "As", "As", "As", "Ga", "Ga", "Ga", "Ga", "Ga", "Sb", "Sb", "Sb", "Sb", "Sb", "Ga", "Ga", "Ga", "Ga", "Ga", "As", "As", "As", "As", "As", "Ga", "Ga", "Ga", "Ga", "Ga", "Sb", "Sb", "Sb", "Sb", "Sb", "Ga", "Ga", "Ga", "Ga", "Ga", "As", "As", "As", "As", "As", "Ga", "Ga", "Ga", "Ga", "Ga", "Sb", "Sb", "Sb", "Sb", "Sb", "Ga", "Ga", "Ga", "Ga", "Ga", "As", "As", "As", "As", "As", "Ga", "Ga", "Ga", "Ga", "Ga", "Sb", "Sb", "Sb", "Sb", "Sb", "Ga", "Ga", "Ga", "Ga", "Ga", "As", "As", "As", "As", "As", "Ga", "Ga", "Ga", "Ga", "Ga", "Ga", "C", "C", "C", "C", "C", "C", "C", "C", "Ti", "Ti", "Ti", "Ti", "Ti", "Ti", "Ti", "Ti", "Ti", "C", "C", "C", "C", "Ti", "Ti", "C", "C", "Ti", "Ti", "Ti", "Ti", "C", "C", "Ti", "Ti", "C", "Ti", "Ti", "Ti", "Ti", "Ti", "Ti", "Ti", "Ti", "Ti", "Ti", "C", "C", "C", "C", "C", "C", "C", "C", "C", "Ti", "Ti", "Ti", "Ti", "Ti", "Ti", "Ti", "Ti", "Ti", "C", "C", "C", "C", "C", "C", "C", "C", "C", "Ti", "Ti", "Ti", "Ti", "Ti", "Ti", "Ti", "Ti", "Ti", "C", "C", "C", "C", "C", "C", "C", "C", "C"], "cartesian_positions_angstrom": [[1.314, 3.721, -16.569], [-4.262, 6.515, -16.557], [-2.876, 9.283, -16.521], [-0.077, 0.948, -16.506], [-0.084, 7.907, -16.515], [-5.656, 3.729, -16.5], [-1.464, 5.115, -16.512], [2.686, 6.504, -16.489], [0.627, 5.794, -16.448], [-2.852, 2.324, -16.478], [-2.196, 7.211, -16.426], [2.023, 8.595, -16.414], [-0.751, 3.018, -16.412], [-3.583, 4.427, -16.401], [-4.961, 8.581, -16.373], [-6.346, 5.816, -16.359], [-0.801, 9.998, -16.371], [-3.559, 11.376, -16.324], [0.564, 5.917, -14.432], [-1.99, 7.093, -14.423], [-3.394, 4.355, -14.394], [1.885, 8.539, -14.381], [-0.869, 3.134, -14.384], [-5.066, 8.705, -14.348], [-6.308, 5.928, -14.338], [-0.606, 9.883, -14.35], [-1.425, 5.13, -14.322], [-3.725, 11.32, -14.306], [-0.082, 7.874, -14.306], [-2.86, 2.33, -14.251], [2.643, 6.51, -14.174], [-5.6, 3.805, -13.313], [-0.118, 0.972, -13.366], [-2.877, 9.095, -13.264], [1.286, 3.783, -13.068], [-4.117, 6.465, -12.645], [-1.847, 5.181, -12.27], [-2.359, 2.582, -12.221], [2.245, 6.126, -12.121], [-2.08, 10.611, -11.468], [0.003, 6.159, -10.524], [0.532, 2.09, -10.299], [-4.0, 2.043, -10.208], [-4.313, 10.558, -10.155], [-4.899, 6.297, -10.117], [0.104, 4.161, -8.734], [-0.004, 8.207, -8.751], [-4.191, 4.19, -8.653], [-4.274, 8.383, -8.636], [0.026, 0.154, -8.586], [-6.246, 4.119, -7.227], [2.066, 4.24, -7.204], [2.066, 8.368, -7.303], [-2.044, 4.204, -7.377], [-2.106, 8.318, -7.367], [-2.084, 10.382, -5.896], [-6.261, 6.264, -5.891], [2.09, 6.316, -5.874], [-2.101, 2.127, -5.933], [-2.085, 6.251, -5.931], [-4.176, 2.088, -4.326], [-4.176, 6.264, -4.326], [-4.176, 10.439, -4.326], [0.0, 2.088, -4.326], [0.0, 6.264, -4.326], [-4.176, 4.176, -2.748], [-4.176, 8.351, -2.748], [0.0, 0.0, -2.748], [0.0, 4.176, -2.748], [0.0, 8.351, -2.748], [-6.264, 4.176, -1.374], [2.088, 4.176, -1.374], [2.088, 8.351, -1.374], [-2.088, 4.176, -1.374], [-2.088, 8.351, -1.374], [-2.088, 10.439, 0.0], [-6.264, 6.264, 0.0], [2.088, 6.264, 0.0], [-2.088, 2.088, 0.0], [-2.088, 6.264, 0.0], [-4.176, 2.088, 1.579], [-4.176, 6.264, 1.579], [-4.176, 10.439, 1.579], [0.0, 2.088, 1.579], [0.0, 6.264, 1.579], [-4.176, 4.176, 3.158], [-4.176, 8.351, 3.158], [0.0, 0.0, 3.158], [0.0, 4.176, 3.158], [0.0, 8.351, 3.158], [-6.264, 4.176, 4.531], [2.088, 4.176, 4.531], [2.088, 8.351, 4.531], [-2.088, 4.176, 4.531], [-2.088, 8.351, 4.531], [-2.171, 10.437, 5.877], [-6.203, 6.27, 5.914], [2.066, 6.258, 5.974], [-2.068, 2.103, 5.858], [-2.067, 6.246, 5.92], [-0.03, 10.422, 7.323], [0.02, 2.129, 7.433], [-4.116, 6.296, 7.543], [-4.18, 10.473, 7.584], [-0.044, 6.17, 7.62], [-4.307, 4.092, 8.943], [-0.054, 8.412, 8.962], [-0.048, 0.142, 9.093], [-4.051, 8.372, 9.197], [0.117, 4.025, 9.256], [-2.257, 3.554, 10.263], [1.946, 8.143, 10.412], [-6.272, 4.491, 10.432], [-1.949, 8.891, 10.504], [-6.03, 8.19, 10.686], [-2.961, 1.689, 11.728], [-2.864, 10.986, 11.774], [2.7, 6.19, 11.77], [-1.065, 7.099, 11.864], [-2.607, 5.191, 11.904], [-5.204, 6.134, 12.079], [-3.62, 1.819, 13.619], [1.919, 6.006, 13.732], [-2.254, 11.539, 13.732], [0.511, 3.209, 13.799], [-3.676, 8.743, 13.834], [-0.857, 0.439, 13.843], [-0.907, 7.409, 13.838], [-2.292, 4.587, 13.833], [-5.811, 8.207, 13.86], [-4.319, 3.763, 13.877], [1.26, 8.069, 13.907], [-1.619, 9.439, 13.905], [-7.296, 5.275, 13.906], [-0.197, 5.268, 13.906], [-2.922, 6.79, 13.969], [-1.496, 2.533, 13.977], [-4.33, 10.865, 13.98], [-4.364, 3.901, 15.911], [-5.75, 8.065, 15.939], [1.216, 8.081, 15.946], [-7.115, 5.292, 15.946], [-2.292, 4.617, 15.989], [-6.432, 3.204, 15.995], [-1.557, 9.472, 15.952], [-0.181, 5.305, 15.951], [0.545, 3.212, 16.008], [-0.862, 7.39, 16.011], [-3.683, 8.77, 16.015], [1.917, 5.997, 16.016], [-2.99, 6.681, 15.984], [-1.573, 2.514, 15.983], [-3.645, 1.801, 16.031], [-0.868, 0.419, 16.031], [-4.35, 10.859, 16.012], [-5.062, 5.993, 16.119], [-0.184, 5.296, 18.141], [-5.752, 8.095, 18.155], [-2.946, 6.691, 18.162], [-1.564, 2.52, 18.148], [-7.152, 5.285, 18.155], [-4.349, 3.886, 18.154], [1.216, 8.076, 18.152], [-4.344, 10.859, 18.159], [-1.573, 9.469, 18.148], [-3.657, 1.813, 18.121], [-0.871, 0.422, 18.141], [-6.435, 3.201, 18.13], [-0.875, 7.382, 18.14], [1.908, 5.99, 18.128], [-3.656, 8.771, 18.141], [-2.27, 4.597, 18.134], [0.518, 3.206, 18.127], [-5.052, 5.984, 18.125], [0.517, 3.206, 20.286], [-5.049, 5.988, 20.293], [-2.264, 4.596, 20.292], [-0.873, 0.42, 20.296], [-6.439, 3.201, 20.297], [-3.656, 1.81, 20.298], [1.911, 5.993, 20.287], [-3.654, 8.775, 20.299], [-0.871, 7.383, 20.3], [1.212, 8.078, 20.302], [-4.35, 10.858, 20.305], [-1.566, 9.467, 20.309], [-0.18, 5.293, 20.292], [-5.744, 8.074, 20.287], [-2.961, 6.682, 20.304], [-1.573, 2.506, 20.3], [-7.135, 5.288, 20.294], [-4.353, 3.894, 20.298], [-7.148, 5.292, 22.43], [-4.353, 3.89, 22.432], [-1.558, 2.496, 22.435], [-4.354, 10.858, 22.444], [-1.576, 9.467, 22.449], [1.227, 8.076, 22.445], [-5.747, 8.086, 22.422], [-2.962, 6.695, 22.432], [-0.165, 5.285, 22.424], [1.909, 5.989, 22.444], [-3.651, 8.768, 22.466], [-0.876, 7.381, 22.488], [0.517, 3.199, 22.44], [-5.046, 5.98, 22.458], [-2.269, 4.592, 22.47], [-0.873, 0.418, 22.463], [-6.434, 3.197, 22.486], [-3.66, 1.808, 22.497]]}, "structure_relaxed_in_r2scan": {"lattice_angstrom": [[4.176, 8.351, 0.0], [-8.351, 4.176, 0.0], [1.997, -1.914, 41.012]], "species": ["Ti", "Ti", "Ti", "Ti", "Ti", "Ti", "Ti", "Ti", "C", "Ti", "C", "C", "C", "C", "C", "C", "C", "C", "Ti", "Ti", "Ti", "Ti", "Ti", "Ti", "Ti", "Ti", "C", "Ti", "C", "C", "C", "As", "As", "As", "As", "Ga", "Ga", "Ga", "Ga", "Ga", "Sb", "Sb", "Sb", "Sb", "Sb", "Ga", "Ga", "Ga", "Ga", "Ga", "As", "As", "As", "As", "As", "Ga", "Ga", "Ga", "Ga", "Ga", "Sb", "Sb", "Sb", "Sb", "Sb", "Ga", "Ga", "Ga", "Ga", "Ga", "As", "As", "As", "As", "As", "Ga", "Ga", "Ga", "Ga", "Ga", "Sb", "Sb", "Sb", "Sb", "Sb", "Ga", "Ga", "Ga", "Ga", "Ga", "As", "As", "As", "As", "As", "Ga", "Ga", "Ga", "Ga", "Ga", "Sb", "Sb", "Sb", "Sb", "Sb", "Ga", "Ga", "Ga", "Ga", "Ga", "As", "As", "As", "As", "As", "Ga", "Ga", "Ga", "Ga", "Ga", "Ga", "C", "C", "C", "C", "C", "C", "C", "C", "Ti", "Ti", "Ti", "Ti", "Ti", "Ti", "Ti", "Ti", "Ti", "C", "C", "C", "C", "Ti", "Ti", "C", "C", "Ti", "Ti", "Ti", "Ti", "C", "C", "Ti", "Ti", "C", "Ti", "Ti", "Ti", "Ti", "Ti", "Ti", "Ti", "Ti", "Ti", "Ti", "C", "C", "C", "C", "C", "C", "C", "C", "C", "Ti", "Ti", "Ti", "Ti", "Ti", "Ti", "Ti", "Ti", "Ti", "C", "C", "C", "C", "C", "C", "C", "C", "C", "Ti", "Ti", "Ti", "Ti", "Ti", "Ti", "Ti", "Ti", "Ti", "C", "C", "C", "C", "C", "C", "C", "C", "C"], "cartesian_positions_angstrom": [[1.3, 3.726, -16.57], [-4.268, 6.512, -16.538], [-2.882, 9.279, -16.518], [-0.085, 0.961, -16.504], [-0.088, 7.905, -16.522], [-5.649, 3.73, -16.504], [-1.466, 5.112, -16.503], [2.687, 6.496, -16.482], [0.62, 5.806, -16.435], [-2.846, 2.33, -16.47], [-2.191, 7.212, -16.404], [2.018, 8.594, -16.396], [-0.758, 3.028, -16.406], [-3.58, 4.424, -16.4], [-4.968, 8.588, -16.364], [-6.352, 5.818, -16.339], [-0.798, 9.993, -16.356], [-3.563, 11.384, -16.315], [0.557, 5.919, -14.407], [-2.0, 7.104, -14.39], [-3.389, 4.341, -14.375], [1.885, 8.54, -14.372], [-0.859, 3.138, -14.354], [-5.067, 8.71, -14.308], [-6.361, 5.927, -14.316], [-0.599, 9.882, -14.334], [-1.427, 5.135, -14.309], [-3.722, 11.338, -14.309], [-0.079, 7.872, -14.324], [-2.851, 2.32, -14.268], [2.634, 6.515, -14.179], [-5.579, 3.798, -13.314], [-0.139, 0.97, -13.292], [-2.861, 9.121, -13.255], [1.294, 3.809, -12.968], [-4.159, 6.424, -12.699], [-1.865, 5.151, -12.244], [-2.3, 2.553, -12.207], [2.238, 6.124, -12.121], [-2.072, 10.653, -11.454], [-0.007, 6.163, -10.533], [0.557, 2.08, -10.285], [-3.982, 2.04, -10.224], [-4.317, 10.569, -10.16], [-4.881, 6.288, -10.138], [0.115, 4.161, -8.733], [-0.009, 8.21, -8.759], [-4.19, 4.188, -8.661], [-4.266, 8.38, -8.645], [0.016, 0.159, -8.574], [-6.247, 4.107, -7.225], [2.074, 4.243, -7.203], [2.053, 8.363, -7.294], [-2.043, 4.208, -7.37], [-2.104, 8.322, -7.36], [-2.082, 10.378, -5.9], [-6.261, 6.26, -5.904], [2.092, 6.319, -5.875], [-2.105, 2.128, -5.938], [-2.084, 6.252, -5.935], [-4.176, 2.088, -4.326], [-4.176, 6.264, -4.326], [-4.176, 10.439, -4.326], [0.0, 2.088, -4.326], [0.0, 6.264, -4.326], [-4.176, 4.176, -2.748], [-4.176, 8.351, -2.748], [0.0, 0.0, -2.748], [0.0, 4.176, -2.748], [0.0, 8.351, -2.748], [-6.264, 4.176, -1.374], [2.088, 4.176, -1.374], [2.088, 8.351, -1.374], [-2.088, 4.176, -1.374], [-2.088, 8.351, -1.374], [-2.088, 10.439, 0.0], [-6.264, 6.264, 0.0], [2.088, 6.264, 0.0], [-2.088, 2.088, 0.0], [-2.088, 6.264, 0.0], [-4.176, 2.088, 1.579], [-4.176, 6.264, 1.579], [-4.176, 10.439, 1.579], [0.0, 2.088, 1.579], [0.0, 6.264, 1.579], [-4.176, 4.176, 3.158], [-4.176, 8.351, 3.158], [0.0, 0.0, 3.158], [0.0, 4.176, 3.158], [0.0, 8.351, 3.158], [-6.264, 4.176, 4.531], [2.088, 4.176, 4.531], [2.088, 8.351, 4.531], [-2.088, 4.176, 4.531], [-2.088, 8.351, 4.531], [-2.171, 10.435, 5.883], [-6.205, 6.268, 5.925], [2.073, 6.259, 5.991], [-2.066, 2.108, 5.861], [-2.066, 6.24, 5.929], [-0.027, 10.42, 7.324], [0.02, 2.14, 7.436], [-4.112, 6.299, 7.55], [-4.174, 10.471, 7.595], [-0.043, 6.175, 7.623], [-4.29, 4.084, 8.952], [-0.054, 8.418, 8.979], [-0.033, 0.154, 9.103], [-4.037, 8.37, 9.221], [0.128, 4.037, 9.275], [-2.238, 3.533, 10.265], [1.968, 8.128, 10.416], [-6.25, 4.492, 10.43], [-1.934, 8.892, 10.546], [-6.026, 8.162, 10.69], [-2.998, 1.67, 11.714], [-2.881, 10.991, 11.77], [2.715, 6.165, 11.742], [-0.96, 7.055, 11.847], [-2.587, 5.186, 11.902], [-5.136, 6.114, 12.114], [-3.633, 1.821, 13.63], [1.925, 6.005, 13.737], [-2.268, 11.547, 13.721], [0.509, 3.202, 13.804], [-3.679, 8.746, 13.841], [-0.862, 0.449, 13.847], [-0.917, 7.415, 13.861], [-2.302, 4.582, 13.835], [-5.813, 8.212, 13.865], [-4.322, 3.755, 13.881], [1.249, 8.068, 13.894], [-1.612, 9.426, 13.907], [-7.309, 5.27, 13.897], [-0.197, 5.284, 13.901], [-2.907, 6.785, 13.959], [-1.508, 2.54, 13.974], [-4.348, 10.864, 13.988], [-4.366, 3.888, 15.914], [-5.755, 8.07, 15.935], [1.213, 8.082, 15.936], [-7.125, 5.293, 15.936], [-2.29, 4.618, 15.993], [-6.437, 3.203, 16.007], [-1.562, 9.476, 15.951], [-0.176, 5.306, 15.943], [0.54, 3.216, 16.01], [-0.857, 7.386, 16.0], [-3.685, 8.771, 16.024], [1.902, 6.001, 16.025], [-2.991, 6.684, 15.975], [-1.577, 2.51, 15.972], [-3.655, 1.796, 16.042], [-0.886, 0.418, 16.037], [-4.358, 10.864, 16.003], [-5.067, 5.986, 16.102], [-0.187, 5.297, 18.142], [-5.755, 8.088, 18.162], [-2.951, 6.686, 18.157], [-1.565, 2.519, 18.147], [-7.152, 5.289, 18.163], [-4.355, 3.889, 18.159], [1.206, 8.073, 18.153], [-4.351, 10.861, 18.157], [-1.575, 9.461, 18.141], [-3.659, 1.814, 18.111], [-0.868, 0.425, 18.13], [-6.44, 3.2, 18.119], [-0.881, 7.382, 18.13], [1.906, 5.989, 18.117], [-3.658, 8.775, 18.13], [-2.268, 4.598, 18.125], [0.513, 3.208, 18.118], [-5.056, 5.985, 18.102], [0.515, 3.205, 20.28], [-5.051, 5.986, 20.288], [-2.268, 4.594, 20.272], [-0.876, 0.422, 20.284], [-6.444, 3.203, 20.278], [-3.655, 1.811, 20.28], [1.909, 5.992, 20.275], [-3.659, 8.77, 20.284], [-0.874, 7.38, 20.275], [1.211, 8.078, 20.284], [-4.353, 10.86, 20.288], [-1.569, 9.468, 20.292], [-0.181, 5.296, 20.279], [-5.745, 8.077, 20.272], [-2.964, 6.683, 20.286], [-1.574, 2.509, 20.284], [-7.137, 5.29, 20.278], [-4.354, 3.896, 20.281], [-7.149, 5.292, 22.401], [-4.357, 3.89, 22.392], [-1.561, 2.499, 22.405], [-4.352, 10.861, 22.406], [-1.575, 9.468, 22.397], [1.222, 8.078, 22.404], [-5.75, 8.082, 22.393], [-2.957, 6.692, 22.398], [-0.174, 5.288, 22.39], [1.908, 5.995, 22.426], [-3.652, 8.774, 22.446], [-0.876, 7.386, 22.464], [0.517, 3.205, 22.423], [-5.049, 5.986, 22.436], [-2.266, 4.595, 22.457], [-0.873, 0.418, 22.441], [-6.436, 3.196, 22.459], [-3.662, 1.808, 22.469]]}}], "notes_on_the_results": {"notes": ["at electron barriers under 0.19 eV the Fermi level is inside r²SCAN's own conduction band, whose electrons may hold the barrier up", "the search could add or remove atoms at the chemical potentials given, as if from a reservoir, and the interface energy includes what that gained; had the two crystals been their only source, with pure elements left over or the alloy's proportions shifted, the same cells would give 2.03 J/m², or less if those elements reacted in turn", "along (001) this ordered alloy is a stack of pure planes, and the search tried only three of each face's four endings, so which parent compound's layer meets the contact, and a surplus of up to a plane, may come from that limit or from only a slight preference"]}, "run_times": ["structure search with the learned potential PET-MAD, 4 runs (112 to 210 atoms): 357 to 950 s each on 16 vCPUs (AMD EPYC, Intel Xeon).", "r²SCAN relaxation in our DFT code, 2 runs (112 to 210 atoms): 68 to 276 s each on 16 vCPUs (AMD EPYC).", "r²SCAN single point in our DFT code (112 atoms): 479 s on 16 vCPUs (AMD EPYC).", "r²SCAN single point in our DFT code (210 atoms): 517 s on 60 vCPUs (AMD EPYC)."]}